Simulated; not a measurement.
{"formula": "PtS", "space_group": "P4_2/m", "property": "point defect", "of": {"defect": "V on Pt's site", "site": ["Pt", "2c", 0, 0.5, 0]}, "method": {"name": "HSE06 supercell at one k-point, with the atoms held where r²SCAN left them after a search in PBEsol, and corrected for its size", "program": "VASP 6.6.1, with our DFT code for the band gap and the permittivities, and pydefect 0.10.1 for the correction", "known_error": "Twelve levels of V to Ni in five semiconductors, none an oxide or halide, lay 0.2 eV too near the valence band on average and up to 0.75."}, "notes": ["Charges from +3 to +1 were calculated, in a supercell of 64 atoms whose images lie 11.3 Å apart. There, at one mean-value k-point, away from Γ, VASP relaxed 15 defect structures with PBEsol, and then, with r²SCAN, the best at each charge that the defect held. A relaxation stops, often at its first step in the second functional, once it is predicted to gain under 4 meV more in the first or 8 meV in the second, and that gain is counted. One that runs out of steps may have up to 50 meV left. The size correction (after Kumagai and Oba) uses a static permittivity of 15.3 to 15.9 by axis, from our DFT code's perturbation theory with r²SCAN. That functional gives this crystal a direct gap of only 0.54 eV, so the permittivity is a rough one, from a coarse k-mesh that avoids the points of high symmetry. Of three sites it is on the one that is lowest at a charge of +3, by 0.02 and 0.08 eV in PBEsol. Its other charges were started only there, and on another site its levels may differ.", "Where V has a partly filled d or f shell, its levels are less sure, since its structures and spins are r²SCAN's, and a hybrid too can misplace such a shell.", "Only the nearest neighbours are listed, so longer bonds may be left out.", "The remaining notes are on the crystal's structure and ground state.", "A real form can lie above another if it is made at high pressure or temperature. DFT can also misrank two forms, as r²SCAN puts rutile above anatase, and hcp Co above bcc."], "caution": "Some of these results are doubtful; see the notes after them.", "structure": {"cell": {"a": 6.45, "c": 6.616}, "sites": [["Pt", "2c", 0, 0.5, 0], ["Pt", "2e", 0, 0, 0.25], ["Pt", "4j", 0.4709, 0.2556, 0], ["S", "8k", 0.1937, 0.3072, 0.2269]], "relaxed_in": "r²SCAN", "starting_structure": "a calculated one from the Materials Project"}, "values": {"host_band_gap_eV": 1.25, "stable_charges": [1, 0], "further_charges_may_be_stable": true, "transition_levels": [{"charges": "+1/0", "above_valence_band_eV": null, "below_conduction_band_eV": null}]}, "ground_state": {"method": "r²SCAN", "program": "our DFT code", "energy_above_hull_meV_per_atom": 36, "magnetic_order": "none"}, "notes_on_the_results": {"notes": ["VASP then ran HSE06 on one of the defect's structures and on the perfect cell, with the atoms held. Those are the states that were stable in r²SCAN or might become so, and the hybrid hasn't tested any other charge. The valence-band top is the perfect cell's highest level, moved by r²SCAN's step from its k-point to the true top, and the gap of 1.3 eV is HSE06's by our DFT code. These values leave out spin–orbit coupling, which narrows the ground state's gap by 0.07 eV.", "As the Fermi level rises through the gap, the defect's charge goes from +1 to 0. (+1/0) isn't settled: at a charge of 0, a further electron may well be held like the one before it, but this method can't show by how much. It isn't known whether the defect can turn negative.", "Counting from the valence-band top, the study from r²SCAN's energies, in the same gap, has (+1/0) not settled.", "At a charge of +1, with two unpaired electrons and 88% of the atoms' spin on one V, it has 6 S at 2.41 to 2.66 Å, where Pt had 4 S at 2.32 Å, and lies 0.9 Å off the site.", "The remaining notes are on the crystal's structure and ground state.", "The crystal lies 36 meV per atom above another structure of this formula, a measured one (COD 1011334) in space group P4_2/mmc.", "In r²SCAN, a gap as narrow as this crystal's is often half the real one, or less."]}, "run_times": {"this_property": ["Our DFT code, r²SCAN single point (16 atoms, 36 k-points): 6 s on 4 vCPUs (AMD EPYC).", "Our DFT code, HSE06 single point with band energies (16 atoms, 54 k-points, bands at 5 k-points): 1.7 min on 16 vCPUs (AMD EPYC).", "Our DFT code, r²SCAN single point with band energies (16 atoms, 5×5×5 k-mesh, bands at 4 k-points): 14 s on 4 vCPUs (AMD EPYC).", "Our DFT code, r²SCAN DFPT permittivity and Born charges with their ground state (16 atoms, 32 k-points): 2.5 min on 16 vCPUs (AMD EPYC).", "Our DFT code, r²SCAN DFPT Γ-point phonons with their ground state (16 atoms, 32 k-points): 10 min on 16 vCPUs (AMD EPYC).", "pydefect, finite-size charge corrections, 19 runs: 1 to 3 s each on 4 vCPUs, summing to 44 s.", "Its runs, timed or not, include those on the perfect crystal, and the semilocal search for the defect's structures."]}}